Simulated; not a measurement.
{"formula": "FeNb2O6", "space_group": "P4_2/mnm", "property": "a calculation that gave no result", "of": {"calculation": "magnetocrystalline anisotropy", "settings": {"functional": "r2SCAN", "self-consistent": false}}, "method": {"name": "magnetocrystalline anisotropy, for the crystal as relaxed in r²SCAN+U (U = 2.5 eV on Fe)", "program": "dft"}, "notes": ["The remaining notes are on the crystal's structure and ground state.", "In our tests on oxides, the gap in r²SCAN with a U missed measured ones by 0.5 eV on average, and was about as often too wide as too narrow.", "r²SCAN+U can choose the wrong magnetic order, or give one to a crystal that really has none."], "structure": {"cell": {"a": 4.776, "c": 9.175}, "sites": [["Fe", "2a", 0, 0, 0], ["Nb", "4e", 0, 0, 0.3305], ["O", "4f", 0.311, 0.311, 0], ["O", "8j", 0.2934, 0.2934, 0.3209]], "relaxed_in": "r²SCAN+U (U = 2.5 eV on Fe)", "starting_structure": "a guess, made by putting other elements into another crystal's structure, and relaxing or resizing it with learned potentials"}, "ground_state": {"method": "r²SCAN+U", "program": "dft", "energy_above_hull_meV_per_atom": 24, "magnetic_order": "antiferromagnetic"}, "notes_on_the_results": {"notes": ["The anisotropy is not settled, since the spins' response to spin–orbit coupling comes out unstable. An unstable response may be the method's fault, or the calculated collinear order may be no minimum.", "The remaining notes are on the crystal's structure and ground state.", "The crystal lies 24 meV per atom above another structure of this formula, a measured one (COD 1008356) in space group Pbcn."]}, "run_times": {"this_calculation": ["r²SCAN single point with force-theorem magnetic anisotropy, stopped by an error, 3 runs (36 atoms, 45 k-points, spin-polarised): 1.8 to 2.8 min each on 16 vCPUs (AMD EPYC), summing to 6.6 min."]}}